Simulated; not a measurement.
{"formula": "CaLaNi2Sb2", "space_group": "P6_3/mmc", "property": "relaxed structure and formation energy", "method": {"name": "r²SCAN", "program": "dft", "known_error": "On compounds other than oxides and halides in our tests, it missed measured formation enthalpies by 0.06 eV per atom and volumes by 1.6% on average. Its competing phases and elements may have used any of our builds. Put on one zero, their energies agreed within 0.13 meV per atom in nine of ten, but about one magnetic run in fifty ended in another state."}, "notes": ["A learned potential took the relaxation's first steps, and DFT finished it. No distortion of lower symmetry was looked for, except any that an order of spins or orbitals brings, so the crystal may be unstable against one.", "The values with spin–orbit coupling rest on a further run, with no atom moved. All the others leave it out.", "The hull is built from a list of measured and predicted phases of these elements, in the same method. Most of those were relaxed by a learned potential and then loosely by DFT, which in a few left the potential's cell as it was.", "In our tests the cohesive energies of 22 transition metals missed by 0.4 eV per atom on average, and a compound carries its elements' errors in proportion.", "The states at the Fermi level are averaged over about 0.1 eV.", "Our list of phases has no other structure of this formula, so none was compared."], "structure": {"cell": {"a": 4.33, "c": 17.217}, "sites": [["Ca", "2a", 0, 0, 0], ["La", "2b", 0, 0, 0.25], ["Ni", "4f", "1/3", "2/3", 0.1278], ["Sb", "4f", "1/3", "2/3", 0.6211]], "relaxed_in": "r²SCAN", "before_relaxation": {"source": "a calculated one, made by putting other elements into a structure from the Materials Project or the Crystallography Open Database and relaxing it with the learned potential PET-OMat", "space_group": "P6_3/mmc", "cell": {"a": 4.38, "c": 16.824}, "sites": [["Ca", "2a", 0, 0, 0], ["La", "2b", 0, 0, 0.25], ["Ni", "4f", "1/3", "2/3", 0.1249], ["Sb", "4f", "1/3", "2/3", 0.6227]]}}, "values": {"formation_energy_eV_per_atom": -0.846, "energy_above_hull_meV_per_atom": 45, "cohesive_energy_eV_per_atom": 4.25, "band_gap_eV": 0.0, "states_at_fermi_level_per_eV_per_atom": 0.45, "unenhanced_sommerfeld_coefficient_mJ_per_K2_per_mol_of_atoms": 1.05, "density_g_per_cm3": 6.41, "volume_Å3_per_atom": 23.29, "magnetic_order": "none", "formation_energy_with_spin_orbit_eV_per_atom": -0.846, "band_gap_with_spin_orbit_eV": 0.0, "states_at_fermi_level_with_spin_orbit_per_eV_per_atom": 0.46, "dimensions_of_bonding": 3, "is_polar": false, "nearest_neighbours_Å": {"Ni–Sb": 2.5, "Ca–Sb": 3.25, "La–Ni": 3.27}, "neighbours": {"Ca": "6 Sb at 3.25 Å and 6 Ni at 3.33 Å", "La": "6 Ni at 3.27 Å and 6 Sb at 3.34 Å", "Ni": "3 Sb at 2.50 Å, 3 La at 3.27 Å and 3 Ca at 3.33 Å", "Sb": "3 Ni at 2.50 Å, 3 Ca at 3.25 Å and 3 La at 3.34 Å"}, "lowest_mixture_of_other_formulas": [{"formula": "Ca3LaSb3", "space_group": "P2_13", "share_of_atoms": 0.389, "formation_energy_eV_per_atom": -1.323, "structure_is_from": "Alexandria"}, {"formula": "LaNi2Sb2", "space_group": "P4/nmm", "share_of_atoms": 0.278, "formation_energy_eV_per_atom": -0.742, "structure_is_by_analogy": true}, {"formula": "Ni", "share_of_atoms": 0.222}, {"formula": "LaSb", "space_group": "Fm-3m", "share_of_atoms": 0.111, "formation_energy_eV_per_atom": -1.534, "structure_is_from": "the Materials Project"}], "energy_above_that_mixture_meV_per_atom": 45}, "notes_on_the_results": {"notes": ["The formation energy is relative to fcc Ca, double hcp La, ferromagnetic fcc Ni and rhombohedral Sb.", "No lower state came from starting with parallel or opposed spins."]}, "run_times": {"relaxation_and_ground_state": ["r²SCAN single point, 9 runs (12 atoms): from 13 s (128 k-points, light settings) to 50 s (54 k-points, spin-polarised) on 4 vCPUs (Intel Xeon), summing to 4.8 min.", "r²SCAN single point, 2 runs (24 atoms, 64 k-points, spin-polarised, light settings): 36 to 45 s each on 16 vCPUs (Intel Xeon).", "r²SCAN relaxation (12 atoms, 243 k-points, 5 steps): 20 s on 16 vCPUs (Intel Xeon).", "r²SCAN single point with band energies (12 atoms, 243 k-points, bands at 90 k-points): 19 s on 16 vCPUs (Intel Xeon).", "r²SCAN single point with density of states (12 atoms, 98 k-points, 784-point k-mesh for the density of states): 42 s on 4 vCPUs (Intel Xeon).", "r²SCAN+SOC single point with density of states (12 atoms, 98 k-points, 784-point k-mesh for the density of states): 21 s on 16 vCPUs (AMD EPYC).", "Together these used 60 vCPU-minutes."]}}